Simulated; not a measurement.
{"material": "amorphous SiO₂/largely crystalline HfO₂ with an oxide layer of 50% Ga and 50% In", "family": "dipole layers between amorphous silica and largely crystalline hafnia", "design": {"dopant": "Ga", "codopant": "In", "share": 50}, "added_cations_1e14_per_cm2": {"Ga": 3.63, "In": 3.63}, "method": "Learned potentials made this structure. NEP89 quenched the two films, and PET-MAD relaxed them, and then, with every mass set to 25 u, melted the middle of the stack at 5000 K, held it at 3200 K for 4.5 ps, cooled it to 1400 K in 9 ps and then to 100 K, and relaxed it. r²SCAN at 500 eV (PAW, Γ point, dipole correction) then relaxed it for up to 12 steps, towards 0.12 eV/Å. Atoms tagged 0 stayed where the potentials put them, and those tagged 2 moved as one body. The undoped stacks' and crystalline oxides' values were calculated beforehand in the DFT code, with the same PAW files. A threshold shift is the vacuum step of a blank, which is the same stack with a layer of HfO₂, less this stack's.", "check_against_measurements": "This method missed its check: for six elements, differences between mean shifts were 0.32 V off, where 0.25 was allowed and predicting no change gives 0.44. That supports a large change's direction, and not its size. The other quantities are unchecked. No measured shift was compared for Ga. No measured shift was compared for In.", "limits": "There is no silicon channel, gate metal or fixed charge, and the layer was put at the interface by hand. The potentials have no explicit long-range electrostatics. PET-MAD's energies favour large dipoles more than r²SCAN's do, so it probably exaggerates differences between layers. The slab's free faces can set its gap. The melt's height is fixed by an assumed volume for each oxide, which the added thickness mostly repeats.", "note": "This is one small glass. Its step scatters from glass to glass by 0.6 to 1.2 V, depending on the layer, so only the mean of many is a prediction. A state's shares are as the DFT code divides it among the atoms, and another division would give other shares.", "zero_of_the_shifts": "The blank only adds HfO₂ to HfO₂, which should shift nothing, yet its vacuum step lies 0.26 ± 0.05 V from that of the stack with no layer, for an unknown cause. So the zero of these shifts is unsure by about that much, and those from the blank were mostly more negative than the measured ones. This layer's mean shift is negative from the blank and positive from the stack with no layer, so the calculation doesn't show which way it moves a threshold.", "threshold_shift_of_all_cells_V": {"mean": -0.091, "standard_error": 0.069, "cells": 128, "mean_from_the_stack_with_no_layer": 0.173}, "r2SCAN": {"vacuum_step_hafnia_less_silica_eV": -1.135, "slab_gap_eV": 3.271, "highest_filled_state_shares": {"O": 0.95, "Si": 0.0, "Hf": 0.04, "In": 0.01, "Ga": 0.01}, "lowest_empty_state_shares": {"O": 0.54, "Si": 0.05, "Hf": 0.02, "In": 0.36, "Ga": 0.03}, "threshold_shift_V": -0.01, "largest_force_left_eV_per_angstrom": 0.216, "dopants": {"Ga": {"effective_coordination_number": 3.98, "oxygen_bond_angstrom": 1.872, "share_of_its_oxygens_on_Si": 0.14, "share_of_its_oxygens_on_Hf": 0.93}, "In": {"effective_coordination_number": 4.52, "oxygen_bond_angstrom": 2.113, "share_of_its_oxygens_on_Si": 0.53, "share_of_its_oxygens_on_Hf": 0.65}}, "Si_O_Si_bridges": 42, "oxygens_on_one_Si": 12, "O_O_bonds": 0}, "structure_from_the_learned_potentials": {"cell_angstrom": [10.5, 10.5, 29.0], "elements": "O O O O O O O O O Si O O Si Si O Si Si Si O O O O O O O Si O O O O O Si O O O O O O O O O O Si Si Si O Si O O O Si O O O Si Si O O Si Si Si O Si O Si Si O O Si O Si Si O Hf O O Hf Hf Hf O O Hf Hf O O O O Hf O O O O Hf Hf Hf Hf Hf O O O O Hf Hf O O O Hf O Hf O O O Hf Hf O O Hf O O Hf O Hf O O O Hf Hf O O O O O O Hf O O O O O O O O O O In O O O O Ga O O O In Ga O In O O Ga In O O Ga", "tags": "01101110110101000101001000100111001000011100110111111101000100000100111121112212122111121122111111222112222212221121222222121221111122122212111111111111111111111111", "positions_angstrom": [[2.528, 2.356, 7.848], [3.612, 9.148, 9.994], [9.318, 10.447, 10.82], [9.384, 2.866, 5.575], [0.444, 1.299, 12.506], [4.005, 8.353, 12.478], [8.829, 5.263, 17.952], [5.701, 1.542, 8.233], [3.971, 2.154, 10.28], [2.237, 8.295, 9.845], [9.777, 0.232, 5.845], [2.202, 7.191, 11.042], [1.121, 2.605, 8.622], [7.024, 2.474, 12.074], [4.651, 5.591, 5.305], [5.046, 5.304, 8.459], [5.757, 1.38, 6.62], [9.985, 9.396, 9.806], [10.267, 6.33, 7.66], [7.183, 4.078, 12.212], [6.161, 8.542, 7.963], [0.676, 4.146, 8.465], [1.882, 6.938, 13.665], [8.3, 8.687, 6.293], [2.06, 7.514, 8.446], [2.782, 2.344, 6.229], [5.061, 0.101, 11.749], [6.246, 7.569, 5.52], [6.214, 5.723, 7.428], [7.51, 6.833, 9.404], [1.103, 9.463, 9.924], [2.99, 7.076, 12.476], [2.756, 3.814, 5.541], [6.211, 10.37, 6.146], [6.651, 2.1, 10.566], [10.495, 1.789, 7.78], [9.468, 9.701, 8.299], [2.093, 6.323, 6.136], [4.251, 1.66, 6.007], [6.048, 8.538, 10.648], [1.04, 2.343, 10.217], [9.672, 7.89, 10.313], [6.706, 8.83, 6.466], [8.045, 3.649, 6.161], [4.676, 9.155, 11.228], [3.377, 1.207, 13.409], [3.29, 5.213, 6.124], [8.136, 6.513, 11.98], [8.476, 1.769, 12.44], [4.874, 6.631, 9.367], [4.9, 0.802, 13.211], [5.523, 4.017, 9.277], [9.387, 9.778, 13.379], [3.866, 5.73, 12.785], [1.117, 7.121, 7.175], [5.296, 9.188, 15.406], [1.428, 1.684, 5.58], [7.371, 4.934, 5.333], [9.78, 4.975, 8.427], [9.562, 0.479, 12.334], [6.162, 5.963, 5.822], [6.855, 2.518, 6.185], [9.676, 9.382, 6.728], [8.59, 4.231, 7.601], [10.389, 1.69, 6.149], [6.139, 7.663, 9.302], [3.717, 4.89, 7.654], [0.492, 8.458, 6.483], [8.677, 6.653, 10.481], [9.409, 5.248, 10.001], [5.372, 2.417, 9.585], [8.079, 5.213, 12.961], [3.545, 9.14, 23.695], [2.072, 4.96, 14.149], [7.284, 2.806, 19.359], [7.376, 2.619, 16.286], [1.796, 2.74, 23.265], [1.797, 7.989, 23.262], [0.105, 4.264, 18.365], [7.048, 6.699, 23.631], [3.536, 0.366, 19.994], [3.545, 5.325, 22.164], [5.296, 7.988, 23.263], [1.84, 0.608, 17.916], [6.668, 9.226, 16.343], [5.011, 8.488, 18.538], [7.005, 5.503, 19.918], [0.05, 0.075, 22.164], [10.269, 8.147, 19.298], [1.078, 6.109, 17.814], [0.044, 3.89, 23.688], [5.295, 9.455, 21.875], [1.867, 1.81, 19.61], [3.631, 9.919, 18.076], [5.406, 1.876, 19.591], [7.357, 7.214, 15.986], [7.128, 4.032, 17.67], [9.544, 2.615, 17.762], [0.047, 6.701, 23.631], [3.548, 1.45, 23.637], [1.797, 4.204, 21.873], [6.908, 9.494, 18.51], [0.297, 9.765, 18.027], [8.798, 9.459, 21.871], [1.798, 1.477, 21.683], [8.8, 6.73, 21.677], [8.796, 2.738, 23.258], [0.047, 9.142, 23.689], [8.937, 1.634, 19.602], [7.043, 3.888, 23.684], [5.293, 1.476, 21.677], [7.047, 1.449, 23.628], [8.637, 6.806, 19.47], [1.496, 7.032, 19.521], [5.296, 6.727, 21.679], [9.961, 0.249, 16.039], [5.294, 2.738, 23.258], [8.796, 4.207, 21.87], [8.802, 1.479, 21.675], [0.046, 5.324, 22.163], [1.799, 6.726, 21.679], [7.046, 0.072, 22.162], [0.154, 0.332, 19.929], [3.546, 3.891, 23.69], [2.137, 8.669, 18.656], [7.045, 5.324, 22.162], [3.546, 0.073, 22.168], [10.481, 5.592, 20.034], [3.917, 9.444, 16.159], [5.535, 10.285, 14.275], [3.463, 5.832, 19.666], [7.185, 8.174, 20.01], [1.799, 9.453, 21.871], [8.798, 7.991, 23.259], [7.04, 0.4, 20.085], [3.546, 6.699, 23.634], [0.047, 1.449, 23.634], [5.294, 4.205, 21.868], [8.096, 7.834, 17.76], [7.047, 9.14, 23.688], [8.687, 0.152, 18.143], [0.096, 2.924, 19.947], [9.228, 7.461, 15.227], [1.973, 3.469, 18.178], [2.546, 1.949, 11.712], [0.626, 5.098, 15.491], [9.563, 4.63, 13.118], [5.184, 3.566, 18.193], [5.567, 7.641, 14.897], [8.716, 1.455, 16.55], [3.616, 4.64, 15.301], [5.399, 0.554, 18.094], [0.693, 8.568, 16.304], [10.387, 3.261, 11.901], [3.564, 4.204, 18.717], [6.336, 5.7, 16.802], [5.438, 6.84, 19.601], [5.899, 2.084, 13.156], [3.6, 2.876, 20.048], [9.937, 9.22, 14.998], [5.171, 5.574, 14.479], [1.781, 3.716, 12.617], [7.259, 5.647, 14.306], [0.344, 6.747, 16.14]]}, "structure_after_r2SCAN": {"cell_angstrom": [10.5, 10.5, 29.0], "elements": "O O O O O O O O O Si O O Si Si O Si Si Si O O O O O O O Si O O O O O Si O O O O O O O O O O Si Si Si O Si O O O Si O O O Si Si O O Si Si Si O Si O Si Si O O Si O Si Si O Hf O O Hf Hf Hf O O Hf Hf O O O O Hf O O O O Hf Hf Hf Hf Hf O O O O Hf Hf O O O Hf O Hf O O O Hf Hf O O Hf O O Hf O Hf O O O Hf Hf O O O O O O Hf O O O O O O O O O O In O O O O Ga O O O In Ga O In O O Ga In O O Ga", "tags": "01101110110101000101001000100111001000011100110111111101000100000100111121112212122111121122111111222112222212221121222222121221111122122212111111111111111111111111", "positions_angstrom": [[2.528, 2.356, 7.848], [3.631, 9.118, 9.983], [9.398, 10.544, 10.734], [9.384, 2.866, 5.575], [0.598, 1.271, 12.489], [4.005, 8.445, 12.505], [9.263, 5.56, 17.492], [5.701, 1.542, 8.233], [4.035, 2.228, 10.285], [2.249, 8.281, 9.856], [9.777, 0.232, 5.845], [2.201, 7.235, 11.124], [1.121, 2.605, 8.622], [7.186, 2.565, 11.984], [4.651, 5.591, 5.305], [5.046, 5.304, 8.459], [5.757, 1.38, 6.62], [10.027, 9.424, 9.784], [10.267, 6.33, 7.66], [7.372, 4.158, 12.149], [6.161, 8.542, 7.963], [0.676, 4.146, 8.465], [1.998, 6.886, 13.794], [8.3, 8.687, 6.293], [2.06, 7.514, 8.446], [2.782, 2.344, 6.229], [5.044, 0.178, 11.634], [6.246, 7.569, 5.52], [6.214, 5.723, 7.428], [7.528, 6.858, 9.43], [1.144, 9.476, 9.907], [3.044, 7.126, 12.536], [2.756, 3.814, 5.541], [6.211, 10.37, 6.146], [6.767, 2.157, 10.497], [10.495, 1.789, 7.78], [9.468, 9.701, 8.299], [2.093, 6.323, 6.136], [4.251, 1.66, 6.007], [6.053, 8.54, 10.666], [1.109, 2.36, 10.218], [9.711, 7.926, 10.3], [6.706, 8.83, 6.466], [8.045, 3.649, 6.161], [4.686, 9.192, 11.216], [3.58, 1.26, 13.452], [3.29, 5.213, 6.124], [8.262, 6.571, 12.009], [8.66, 1.89, 12.329], [4.889, 6.627, 9.377], [5.084, 0.87, 13.118], [5.575, 4.034, 9.258], [9.406, 9.818, 13.243], [3.982, 5.817, 12.818], [1.117, 7.121, 7.175], [5.69, 9.22, 15.133], [1.428, 1.684, 5.58], [7.371, 4.934, 5.333], [9.78, 4.975, 8.427], [9.675, 0.537, 12.251], [6.162, 5.963, 5.822], [6.855, 2.518, 6.185], [9.676, 9.382, 6.728], [8.59, 4.231, 7.601], [10.389, 1.69, 6.149], [6.147, 7.668, 9.312], [3.717, 4.89, 7.654], [0.492, 8.458, 6.483], [8.72, 6.688, 10.479], [9.428, 5.274, 9.994], [5.434, 2.44, 9.575], [8.297, 5.238, 12.944], [4.018, 9.332, 23.317], [2.385, 4.844, 14.174], [7.734, 2.995, 19.036], [7.761, 2.847, 15.99], [2.269, 2.931, 22.886], [2.27, 8.18, 22.884], [0.588, 4.517, 17.828], [7.521, 6.891, 23.253], [4.016, 0.58, 19.624], [4.018, 5.516, 21.786], [5.769, 8.179, 22.885], [2.273, 0.805, 17.562], [7.06, 9.298, 16.055], [5.44, 8.729, 18.322], [7.536, 5.651, 19.569], [0.523, 0.266, 21.786], [10.759, 8.349, 19.022], [1.606, 6.385, 17.407], [0.517, 4.082, 23.31], [5.768, 9.646, 21.497], [2.306, 2.035, 19.233], [4.072, 10.108, 17.746], [5.833, 2.045, 19.222], [7.809, 7.32, 15.818], [7.592, 4.232, 17.423], [9.947, 2.878, 17.371], [0.52, 6.892, 23.253], [4.02, 1.642, 23.259], [2.27, 4.395, 21.495], [7.356, 9.693, 18.203], [0.742, 9.938, 17.718], [9.272, 9.65, 21.493], [2.271, 1.669, 21.305], [9.272, 6.921, 21.299], [9.269, 2.929, 22.879], [0.52, 9.334, 23.31], [9.428, 1.881, 19.241], [7.516, 4.08, 23.306], [5.766, 1.667, 21.299], [7.52, 1.64, 23.25], [9.138, 7.023, 19.108], [1.986, 7.216, 19.162], [5.769, 6.918, 21.301], [10.327, 0.46, 15.669], [5.768, 2.93, 22.88], [9.269, 4.399, 21.492], [9.275, 1.67, 21.297], [0.519, 5.515, 21.784], [2.272, 6.917, 21.301], [7.52, 0.264, 21.784], [0.604, 0.547, 19.574], [4.019, 4.083, 23.312], [2.573, 8.889, 18.333], [7.518, 5.516, 21.784], [4.019, 0.265, 21.79], [10.964, 5.779, 19.604], [4.302, 9.449, 15.863], [5.907, 10.321, 14.0], [3.932, 6.005, 19.284], [7.649, 8.325, 19.643], [2.272, 9.644, 21.493], [9.271, 8.182, 22.881], [7.466, 0.59, 19.724], [4.019, 6.89, 23.256], [0.52, 1.641, 23.256], [5.767, 4.397, 21.49], [8.674, 8.148, 17.426], [7.52, 9.332, 23.31], [9.125, 0.399, 17.808], [0.563, 3.145, 19.506], [9.645, 7.501, 14.927], [2.432, 3.67, 17.779], [2.666, 1.88, 11.728], [0.921, 5.012, 15.511], [9.788, 4.677, 13.066], [5.65, 3.728, 17.848], [6.0, 7.687, 14.626], [9.115, 1.682, 16.213], [3.969, 4.643, 15.293], [5.84, 0.745, 17.702], [1.054, 8.754, 15.986], [10.57, 3.276, 11.882], [4.022, 4.392, 18.309], [6.645, 6.047, 16.864], [5.932, 6.936, 19.146], [6.054, 2.168, 13.043], [4.041, 3.084, 19.673], [10.21, 9.352, 14.792], [5.446, 5.686, 14.449], [1.976, 3.685, 12.622], [7.549, 5.596, 14.348], [0.817, 6.903, 15.723]]}, "run_times": ["melt and quench of 2 cells with the learned potential PET-MAD, 64 runs (164 atoms): 2,065 to 4,685 s each on 4 vCPUs (AMD EPYC, Intel Xeon).", "r²SCAN relaxation, 128 runs (164 atoms): 97 to 764 s each on 16 vCPUs (AMD EPYC, Intel Xeon).", "HSE06 single point, 4 runs (164 atoms): 404 to 773 s each on 16 vCPUs (AMD EPYC, Intel Xeon)."]}